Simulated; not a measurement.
{"formula": "ErAgSn", "space_group": "P-62m", "property": "orbital make-up of the electronic states", "method": {"name": "r²SCAN, with Löwdin's projections of the states", "program": "our DFT code", "known_error": "In our tests on 61 crystals, our DFT code and VASP agreed within 0.05 eV on a centre and 1 point on a share nine times in ten, but another choice of orbitals often changes a share by 10 to 60% of itself, and typically moves a centre by 0.1 eV, or by 0.3 for an early metal's d and 0.7 for a metal's p."}, "notes": ["Our DFT code projects the states on free atoms' orbitals, made orthogonal by Löwdin's method, and our own script averages over energy, so counts and shares are approximate.", "A shell's centre is the mean energy of the middle 80% of its filled states, over all its element's atoms, and its marks are the means around their 10% and 90% points. Its count includes its share of the bonds, so a formally empty shell has one too.", "Energies are from the Fermi level, and states are counted down to −12 eV, or −17 for Er 5d, Sn 5s and Sn 5p. A shell may have gaps between its marks, so its centre is a mean and needn't be a level. Weight in a distant band can pull a mark far out, and the centre too.", "Densities of states are of both spins, and are converged to about 5%, except beside narrow peaks and in dips. Those at the Fermi level are averaged over about 0.1 eV, so beside a steep edge they take in its tail.", "The rest of the states lies in shells that aren't named, such as most elements' outer s, or in no orbital, as between the atoms. Most metals' empty p shells aren't projected on, so their neighbours' counts and shares take in part of that weight.", "The d shell of Er is wide enough to take in part of the neighbours' states, so its weight in the filled states and at the Fermi level can be too high.", "These states are calculated without spin–orbit coupling, which would split Sn 5p.", "The remaining notes are on the crystal's structure and ground state.", "A real form can lie above another if it is made at high pressure or temperature. DFT can also misrank two forms, as r²SCAN puts rutile above anatase, and hcp Co above bcc.", "Er is calculated as trivalent, with its 4f electrons held in the core, so their moment and levels are left out. Its PAW file is pslibrary's, regenerated with an added f projector that was set by agreement with VASP.", "The ground state's values with spin–orbit coupling are our DFT code's without it, plus the changes that VASP finds in r²SCAN, since our DFT code can't add it with our PAW files that hold 4f electrons in the core."], "values": {"filled_shells": {"Er 5d": {"electrons_per_atom": 2.1, "centre_eV": -2.45, "lower_mark_eV": -6.9, "upper_mark_eV": -0.6}, "Ag 4d": {"electrons_per_atom": 9.8, "centre_eV": -5.3, "lower_mark_eV": -5.9, "upper_mark_eV": -4.3}, "Sn 5s": {"electrons_per_atom": 1.4, "centre_eV": -8.02, "lower_mark_eV": -9.1, "upper_mark_eV": -3.7}, "Sn 5p": {"electrons_per_atom": 3.3, "centre_eV": -2.66, "lower_mark_eV": -5.6, "upper_mark_eV": -0.9}}, "states_at_the_fermi_level_per_eV_per_atom": 0.13, "mean_states_per_eV_per_atom_in_ranges_from_the_fermi_level": {"−1.5 to 0 eV": 0.42, "−0.3 to 0 eV": 0.13, "0 to 0.3 eV": 0.13, "0 to 1.5 eV": 0.49}, "shares_at_the_fermi_level_percent": {"Er 5d": 66, "Sn 5p": 23, "Ag 4d": 4, "Sn 5s": 1, "the rest": 6}, "states_at_the_fermi_level_per_eV_per_atom_of_its_element": {"Er 5d": 0.26, "Ag 4d": 0.017, "Sn 5s": 0.003, "Sn 5p": 0.091}}, "structure": {"cell": {"a": 7.331, "c": 4.442}, "sites": [["Er", "3f", 0.4287, 0, 0], ["Ag", "3g", 0.753, 0, 0.5], ["Sn", "1a", 0, 0, 0], ["Sn", "2d", "1/3", "2/3", 0.5]], "relaxed_in": "r²SCAN", "starting_structure": "a calculated one from the Materials Project"}, "ground_state": {"method": "r²SCAN", "program": "our DFT code", "energy_above_hull_meV_per_atom": 21, "magnetic_order_without_4f_moments": "none"}, "notes_on_the_results": {"notes": ["Within 1.5 eV of the Fermi level the density of states, per eV and atom and averaged over about 0.1 eV, is highest (0.89) at +1.35 eV. Within 1.5 eV of the Fermi level it is lowest (0.12) at −0.10 eV.", "The remaining notes are on the crystal's structure and ground state.", "The crystal lies 21 meV per atom above another structure of this formula, one from the Materials Project in space group P6_3mc."]}, "run_times": {"this_property": ["Our DFT code, r²SCAN single point with density of states (9 atoms, 288 k-points, 1,815-point k-mesh for the density of states): 26 s on 16 vCPUs (AMD EPYC)."]}}